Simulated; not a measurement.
{"material": "amorphous SiO₂/largely crystalline HfO₂ with an oxide layer of 50% Lu and 50% P", "family": "dipole layers between amorphous silica and largely crystalline hafnia", "design": {"dopant": "P", "codopant": "Lu", "share": 50}, "added_cations_1e14_per_cm2": {"Lu": 3.63, "P": 3.63}, "method": "Learned potentials made this structure. NEP89 quenched the two films, and PET-MAD relaxed them, and then, with every mass set to 25 u, melted the middle of the stack at 5000 K, held it at 3200 K for 4.5 ps, cooled it to 1400 K in 9 ps and then to 100 K, and relaxed it. r²SCAN at 500 eV (PAW, Γ point, dipole correction) then relaxed it for up to 12 steps, towards 0.12 eV/Å. Atoms tagged 0 stayed where the potentials put them, and those tagged 2 moved as one body. The undoped stacks' and crystalline oxides' values were calculated beforehand in the DFT code, with the same PAW files. A threshold shift is the vacuum step of a blank, which is the same stack with a layer of HfO₂, less this stack's. In trials with P alone, no chain of bonds joined the silica to the hafnia in 3 of 16 cells. The shift of such a cell is that of two separate faces with the oxide between them, and not of a bonded gate stack.", "check_against_measurements": "This method missed its check: for six elements, differences between mean shifts were 0.32 V off, where 0.25 was allowed and predicting no change gives 0.44. That supports a large change's direction, and not its size. The other quantities are unchecked. No measured shift was compared for Lu. No measured shift was compared for P.", "limits": "There is no silicon channel, gate metal or fixed charge, and the layer was put at the interface by hand. The potentials have no explicit long-range electrostatics. PET-MAD's energies favour large dipoles more than r²SCAN's do, so it probably exaggerates differences between layers. The slab's free faces can set its gap. The melt's height is fixed by an assumed volume for each oxide, which the added thickness mostly repeats.", "note": "This is one small glass. Its step scatters from glass to glass by 0.6 to 1.2 V, depending on the layer, so only the mean of many is a prediction. A state's shares are as the DFT code divides it among the atoms, and another division would give other shares.", "zero_of_the_shifts": "The blank only adds HfO₂ to HfO₂, which should shift nothing, yet its vacuum step lies 0.26 ± 0.05 V from that of the stack with no layer, for an unknown cause. So the zero of these shifts is unsure by about that much, and those from the blank were mostly more negative than the measured ones.", "threshold_shift_of_all_cells_V": {"mean": -0.295, "standard_error": 0.094, "cells": 126, "mean_from_the_stack_with_no_layer": -0.034}, "r2SCAN": {"vacuum_step_hafnia_less_silica_eV": -2.372, "slab_gap_eV": 3.566, "highest_filled_state_shares": {"Si": 0.03, "O": 0.91, "Hf": 0.0, "Lu": 0.05, "P": 0.0}, "lowest_empty_state_shares": {"Si": 0.0, "O": 0.39, "Hf": 0.61, "Lu": 0.0, "P": 0.0}, "threshold_shift_V": 0.506, "largest_force_left_eV_per_angstrom": 0.092, "dopants": {"Lu": {"effective_coordination_number": 4.95, "oxygen_bond_angstrom": 2.187, "share_of_its_oxygens_on_Si": 0.47, "share_of_its_oxygens_on_Hf": 0.37}, "P": {"effective_coordination_number": 3.94, "oxygen_bond_angstrom": 1.534, "share_of_its_oxygens_on_Si": 0.38, "share_of_its_oxygens_on_Hf": 0.44}}, "Si_O_Si_bridges": 40, "oxygens_on_one_Si": 16, "O_O_bonds": 0}, "structure_from_the_learned_potentials": {"cell_angstrom": [10.5, 10.5, 30.0], "elements": "Si O O O O Si O Si O O O O O O O O Si O O O O Si Si O Si Si Si Si O O O O O O O O O Si O O O Si Si O O O Si O Si Si Si Si O O Si O O O O O O O Si Si O O Si Si O Si O O O O O O O Hf O O O O O O Hf Hf Hf Hf Hf Hf Hf O O Hf Hf Hf Hf Hf Hf Hf Hf Hf Hf O O O O O Hf O O O Hf O O Hf O O O O O O O O O O O O O Hf O O Hf O O O O O Hf O O O O O O O Lu P O P O O O P O O O O Lu P Lu O O O Lu O O O", "tags": "000001100110010111111111100010001000000110111110011101001001010011111110221112121112121112222121111112212212211121221112221222122211222211122112111111111111111111111111", "positions_angstrom": [[9.438, 1.567, 7.541], [3.667, 6.087, 7.701], [10.252, 8.343, 5.921], [7.912, 2.169, 7.694], [0.241, 3.894, 8.822], [3.082, 7.021, 14.561], [6.58, 2.386, 14.787], [0.986, 3.529, 7.449], [6.335, 0.138, 7.456], [6.746, 5.536, 11.528], [6.05, 0.238, 11.503], [3.45, 8.221, 9.224], [4.907, 9.695, 5.564], [10.446, 0.976, 11.55], [9.073, 8.654, 8.42], [2.688, 4.21, 12.126], [1.565, 5.33, 12.488], [6.855, 2.812, 11.465], [0.797, 5.545, 10.993], [1.844, 2.29, 10.483], [3.912, 9.736, 12.695], [6.335, 6.914, 10.793], [7.626, 4.195, 11.666], [2.44, 6.623, 13.093], [10.189, 4.969, 9.941], [6.342, 1.71, 7.811], [2.511, 9.424, 8.634], [1.383, 8.343, 6.124], [0.316, 0.807, 14.378], [2.467, 2.821, 7.571], [5.47, 8.047, 7.504], [5.261, 2.635, 6.995], [7.969, 4.19, 13.293], [9.355, 0.16, 6.76], [1.267, 4.969, 6.775], [10.402, 2.577, 6.685], [9.43, 6.233, 9.161], [3.481, 10.419, 5.976], [10.253, 1.352, 8.935], [1.716, 10.289, 9.745], [5.441, 6.422, 9.546], [2.72, 5.62, 6.454], [2.792, 2.627, 11.794], [8.985, 4.243, 10.797], [5.882, 1.78, 9.342], [5.477, 8.008, 11.578], [0.525, 5.624, 17.244], [7.583, 8.795, 6.175], [6.082, 9.27, 6.64], [5.749, 1.744, 10.936], [5.404, 9.463, 12.308], [9.11, 7.722, 9.708], [2.229, 6.995, 5.69], [9.203, 9.682, 12.836], [9.071, 9.065, 6.832], [2.196, 9.582, 5.405], [10.144, 6.58, 16.315], [1.453, 8.596, 7.73], [3.56, 4.339, 5.788], [7.66, 7.716, 10.374], [3.37, 10.364, 7.616], [10.126, 8.365, 10.839], [4.518, 7.212, 8.513], [3.714, 2.834, 6.474], [7.156, 6.842, 14.421], [0.456, 4.886, 13.56], [9.879, 0.683, 13.044], [8.075, 2.857, 14.264], [2.387, 1.788, 13.07], [0.802, 1.092, 10.169], [4.319, 2.301, 11.355], [3.457, 1.497, 5.545], [0.242, 9.637, 22.568], [3.747, 1.863, 22.776], [9.034, 3.131, 20.884], [1.101, 9.162, 12.736], [7.245, 3.27, 18.876], [7.245, 0.39, 24.157], [5.398, 3.014, 20.744], [7.241, 9.636, 22.57], [6.358, 0.827, 16.797], [5.391, 5.595, 20.717], [0.292, 2.586, 18.956], [5.493, 6.797, 24.588], [7.148, 4.739, 20.39], [3.745, 0.389, 24.156], [8.788, 1.897, 19.176], [7.36, 9.649, 20.451], [0.32, 9.53, 20.439], [1.994, 8.228, 23.053], [8.994, 2.981, 23.072], [8.992, 4.355, 24.542], [1.995, 1.54, 24.592], [8.994, 6.993, 19.316], [5.494, 8.227, 23.052], [0.762, 8.691, 16.799], [2.171, 1.529, 18.596], [5.48, 2.123, 18.837], [7.875, 9.83, 16.952], [3.82, 4.447, 20.462], [3.599, 9.513, 20.383], [7.243, 5.647, 24.167], [3.743, 5.648, 24.166], [5.504, 8.901, 20.825], [8.993, 6.796, 24.588], [5.492, 9.602, 24.519], [2.213, 8.286, 15.275], [1.992, 4.355, 24.541], [5.495, 2.979, 23.073], [7.817, 8.803, 18.646], [3.191, 5.678, 15.41], [3.579, 3.116, 18.836], [0.243, 5.646, 24.166], [3.441, 8.033, 18.914], [3.742, 4.387, 22.587], [0.244, 0.39, 24.156], [4.689, 7.588, 14.539], [1.971, 8.43, 21.008], [0.067, 8.359, 18.768], [0.243, 4.388, 22.586], [5.493, 4.355, 24.541], [7.244, 4.389, 22.586], [1.97, 3.432, 20.972], [0.244, 1.865, 22.777], [8.996, 9.6, 24.52], [1.992, 6.796, 24.586], [6.903, 0.804, 19.477], [3.744, 7.111, 22.771], [0.243, 7.11, 22.769], [8.994, 8.226, 23.053], [9.068, 5.654, 20.818], [1.833, 0.32, 20.238], [1.996, 2.979, 23.072], [8.995, 1.539, 24.594], [7.243, 7.11, 22.77], [7.246, 1.865, 22.778], [9.232, 0.327, 20.349], [9.511, 9.194, 16.111], [0.171, 4.244, 20.44], [5.497, 1.54, 24.595], [1.995, 9.602, 24.521], [10.327, 5.431, 18.704], [8.969, 8.342, 20.931], [3.739, 9.636, 22.568], [2.292, 5.943, 20.002], [1.313, 10.443, 17.479], [2.551, 10.476, 13.983], [5.578, 1.688, 15.774], [4.481, 0.98, 15.066], [10.256, 8.588, 12.407], [5.105, 2.826, 16.749], [7.371, 6.068, 18.926], [4.089, 0.56, 19.082], [6.2, 7.983, 14.653], [8.606, 1.632, 13.379], [6.375, 9.174, 13.638], [1.788, 6.724, 17.63], [9.825, 7.312, 13.079], [9.278, 5.784, 14.405], [2.914, 6.62, 18.754], [0.164, 2.085, 16.134], [1.042, 4.25, 16.694], [6.504, 8.651, 16.011], [9.006, 1.094, 17.347], [3.256, 4.062, 16.657], [2.265, 2.12, 16.685], [3.926, 5.588, 18.272], [9.064, 3.411, 15.397]]}, "structure_after_r2SCAN": {"cell_angstrom": [10.5, 10.5, 30.0], "elements": "Si O O O O Si O Si O O O O O O O O Si O O O O Si Si O Si Si Si Si O O O O O O O O O Si O O O Si Si O O O Si O Si Si Si Si O O Si O O O O O O O Si Si O O Si Si O Si O O O O O O O Hf O O O O O O Hf Hf Hf Hf Hf Hf Hf O O Hf Hf Hf Hf Hf Hf Hf Hf Hf Hf O O O O O Hf O O O Hf O O Hf O O O O O O O O O O O O O Hf O O Hf O O O O O Hf O O O O O O O Lu P O P O O O P O O O O Lu P Lu O O O Lu O O O", "tags": "000001100110010111111111100010001000000110111110011101001001010011111110221112121112121112222121111112212212211121221112221222122211222211122112111111111111111111111111", "positions_angstrom": [[9.438, 1.567, 7.541], [3.667, 6.087, 7.701], [10.252, 8.343, 5.921], [7.912, 2.169, 7.694], [0.241, 3.894, 8.822], [3.005, 6.679, 14.456], [6.488, 2.125, 14.551], [0.986, 3.529, 7.449], [6.335, 0.138, 7.456], [6.725, 5.456, 11.478], [5.991, 0.142, 11.481], [3.45, 8.221, 9.224], [4.907, 9.695, 5.564], [10.426, 0.84, 11.498], [9.073, 8.654, 8.42], [2.649, 4.109, 12.111], [1.47, 5.178, 12.421], [6.816, 2.715, 11.404], [0.754, 5.47, 10.955], [1.807, 2.241, 10.486], [3.786, 9.64, 12.574], [6.334, 6.854, 10.764], [7.573, 4.099, 11.59], [2.312, 6.468, 13.001], [10.141, 4.94, 9.91], [6.342, 1.71, 7.811], [2.511, 9.424, 8.634], [1.383, 8.343, 6.124], [0.207, 0.588, 14.289], [2.467, 2.821, 7.571], [5.47, 8.047, 7.504], [5.261, 2.635, 6.995], [7.902, 4.029, 13.229], [9.355, 0.16, 6.76], [1.267, 4.969, 6.775], [10.402, 2.577, 6.685], [9.43, 6.233, 9.161], [3.481, 10.419, 5.976], [10.253, 1.352, 8.935], [1.72, 10.26, 9.751], [5.467, 6.386, 9.496], [2.72, 5.62, 6.454], [2.756, 2.535, 11.788], [8.937, 4.182, 10.74], [5.817, 1.724, 9.322], [5.435, 7.918, 11.541], [0.445, 5.086, 17.009], [7.583, 8.795, 6.175], [6.082, 9.27, 6.64], [5.697, 1.647, 10.91], [5.294, 9.373, 12.251], [9.093, 7.707, 9.688], [2.229, 6.995, 5.69], [9.13, 9.524, 12.736], [9.071, 9.065, 6.832], [2.196, 9.582, 5.405], [10.013, 6.097, 16.194], [1.453, 8.596, 7.73], [3.56, 4.339, 5.788], [7.663, 7.682, 10.401], [3.37, 10.364, 7.616], [10.164, 8.302, 10.779], [4.518, 7.212, 8.513], [3.714, 2.834, 6.474], [7.047, 6.666, 14.148], [0.337, 4.709, 13.463], [9.803, 0.517, 12.941], [7.997, 2.656, 14.142], [2.335, 1.707, 13.075], [0.79, 1.042, 10.144], [4.282, 2.197, 11.378], [3.457, 1.497, 5.545], [0.117, 8.914, 22.262], [3.621, 1.14, 22.471], [8.928, 2.466, 20.616], [1.041, 9.0, 12.76], [7.132, 2.594, 18.645], [7.12, -0.332, 23.851], [5.276, 2.307, 20.472], [7.116, 8.914, 22.264], [6.311, 0.417, 16.486], [5.275, 4.909, 20.432], [0.142, 2.001, 18.649], [5.368, 6.075, 24.282], [7.039, 4.077, 20.102], [3.619, -0.333, 23.85], [8.653, 1.234, 18.954], [7.243, 8.954, 20.143], [0.231, 8.906, 20.139], [1.868, 7.506, 22.747], [8.869, 2.259, 22.767], [8.867, 3.633, 24.236], [1.87, 0.818, 24.286], [8.869, 6.329, 19.017], [5.368, 7.505, 22.747], [0.609, 8.159, 16.613], [2.067, 0.934, 18.411], [5.37, 1.47, 18.53], [7.749, 9.317, 16.779], [3.707, 3.765, 20.172], [3.487, 8.86, 20.092], [7.118, 4.925, 23.861], [3.618, 4.925, 23.861], [5.385, 8.232, 20.542], [8.868, 6.074, 24.282], [5.367, 8.879, 24.214], [2.128, 7.855, 15.259], [1.866, 3.633, 24.236], [5.369, 2.257, 22.768], [7.729, 8.116, 18.369], [3.158, 5.269, 15.195], [3.503, 2.488, 18.548], [0.118, 4.924, 23.86], [3.405, 7.373, 18.656], [3.616, 3.665, 22.282], [0.119, -0.332, 23.85], [4.566, 7.292, 14.333], [1.85, 7.762, 20.697], [-0.06, 7.694, 18.537], [0.117, 3.666, 22.28], [5.368, 3.633, 24.235], [7.119, 3.667, 22.281], [1.848, 2.718, 20.646], [0.118, 1.143, 22.471], [8.871, 8.878, 24.215], [1.867, 6.074, 24.28], [6.807, 0.067, 19.06], [3.618, 6.388, 22.465], [0.117, 6.388, 22.463], [8.868, 7.504, 22.747], [8.947, 4.988, 20.532], [1.754, -0.295, 20.072], [1.87, 2.257, 22.767], [8.869, 0.817, 24.289], [7.118, 6.388, 22.464], [7.12, 1.143, 22.472], [9.093, -0.344, 20.106], [9.343, 8.657, 15.901], [0.055, 3.587, 20.143], [5.371, 0.817, 24.289], [1.869, 8.88, 24.215], [10.241, 4.789, 18.439], [8.84, 7.656, 20.644], [3.614, 8.913, 22.262], [2.223, 5.288, 19.726], [1.145, 9.832, 17.474], [2.452, 10.364, 13.936], [5.554, 1.35, 15.522], [4.417, 0.719, 14.815], [10.216, 8.451, 12.344], [5.078, 2.42, 16.559], [7.255, 5.381, 18.626], [3.978, -0.075, 18.815], [6.046, 7.733, 14.491], [8.545, 1.483, 13.216], [6.197, 9.047, 13.638], [1.693, 6.152, 17.404], [9.757, 7.157, 12.953], [9.128, 5.645, 14.227], [2.841, 5.98, 18.479], [-0.017, 1.74, 16.073], [0.999, 3.751, 16.405], [6.286, 8.22, 15.928], [8.907, 0.545, 17.112], [3.168, 3.509, 16.293], [2.137, 1.494, 16.471], [3.816, 4.943, 17.954], [8.915, 3.101, 15.363]]}, "run_times": ["melt and quench of 2 cells with the learned potential PET-MAD, 64 runs (168 atoms): 2,691 to 5,800 s each on 4 vCPUs (AMD EPYC, Intel Xeon).", "r²SCAN relaxation, 128 runs (168 atoms): 142 to 1,393 s each on 16 vCPUs (AMD EPYC, Intel Xeon).", "HSE06 single point, 4 runs (168 atoms): 432 to 876 s each on 16 vCPUs (AMD EPYC, Intel Xeon)."]}